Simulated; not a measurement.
{"formula": "Cu2CdGeTeS3", "space_group": "Cm", "property": "point defect", "of": {"defect": "Pm on Cd's site"}, "method": {"name": "HSE06 supercell at one k-point, with the atoms held where r²SCAN left them after a search in PBEsol, and corrected for its size, with the 4f electrons of Pm held in the core, as many as Pm³⁺ has", "program": "VASP 6.6.1, with our DFT code for the band gap and the permittivities, and pydefect 0.10.1 for the correction", "known_error": "This sort of defect wasn't checked systematically, but donors' levels deeper than 0.1 eV were 0.3 eV from measured ones on average, and anion vacancies' 0.5 eV; any level at which the 4f shell of Pm gains or loses an electron is missing, and so is any charge that needs one."}, "notes": ["VASP then ran HSE06 on three of the defect's structures and on the perfect cell, with the atoms held. Those are the states that were stable in r²SCAN or might become so, and the hybrid hasn't tested any other charge. The valence-band top is the perfect cell's highest level, moved by r²SCAN's step from its k-point to the true top, and the gap of 1.2 eV is HSE06's by our DFT code. These values leave out spin–orbit coupling, which hardly changes the ground state's gap.", "The 4f electrons of Pm are held in the core, so any band edge, level or trapping that they would bring is left out.", "Only the nearest neighbours are listed, so longer bonds may be left out.", "A shallow level's depth isn't the hybrid's own, since the model takes its mass and permittivity from the study in r²SCAN.", "The remaining notes are on the crystal's structure and ground state.", "r²SCAN puts Cu's and Ag's filled d levels too high, so such a compound's gap is typically 0.6 to 1.1 eV too narrow, and can close."], "caution": "Some of these results are doubtful; see the notes after them.", "values": {"host_band_gap_eV": 1.2, "stable_charges": [1, 0], "transition_levels": [{"charges": "+1/0", "above_valence_band_eV": 1.19, "below_conduction_band_eV": 0.01, "kind": "shallow donor"}]}, "structure": {"cell": {"a": 8.033, "b": 7.992, "c": 6.672, "beta": 125.58}, "sites": [["Cu", "4b", 0, 0.2234, 0], ["Cd", "2a", 0.4881, 0, 0.4547], ["Ge", "2a", 0.9656, 0, 0.4669], ["Te", "2a", 0.3575, 0, 0.7596], ["S", "2a", 0.8784, 0, 0.7346], ["S", "4b", 0.3474, 0.2754, 0.2073]], "relaxed_in": "r²SCAN", "starting_structure": "a calculated one from the Open Quantum Materials Database"}, "ground_state": {"method": "r²SCAN", "program": "our DFT code", "energy_above_hull_meV_per_atom": 41, "magnetic_order": "none"}, "notes_on_the_results": {"notes": ["Charges from +1 to −1 were calculated, in a supercell of 48 atoms whose images lie 10.4 Å apart. There, at one mean-value k-point, away from Γ, VASP relaxed eleven defect structures with PBEsol, and then, with r²SCAN, the best at each charge that the defect held. A relaxation stops, often at its first step in the second functional, once it is predicted to gain under 4 meV more in the first or 8 meV in the second, and that gain is counted. One that runs out of steps may have up to 50 meV left. The size correction (after Kumagai and Oba) uses a static permittivity of 11.2 to 11.7 by axis, from our DFT code's perturbation theory with r²SCAN. That functional gives this crystal a direct gap of only 0.50 eV, so the permittivity is a rough one, from a coarse k-mesh that avoids the points of high symmetry.", "As the Fermi level rises through the gap, the defect's charge goes from +1 to 0. (+1/0) is shallow: no deeper state of its electron was found, and a hydrogen-like model with a calculated band mass of 0.14 free-electron masses binds it by roughly 0.015 eV. No negative state was found to be stable in the gap (though the crossing (+1/−1) lies only 0.14 eV inside the conduction band).", "Counting from the valence-band top, the study from r²SCAN's energies, in the same gap, has (+1/0) shallow, about 0.015 eV from the conduction-band bottom by a hydrogen-like model.", "At a charge of +1, it has 3 S at 2.68 to 2.73 Å, 2 Te at 3.18 to 3.37 Å and 2 Cu at 3.20 to 3.22 Å, where Cd had 3 S at 2.55 to 2.58 Å and 1 Te at 2.78 Å, and lies 0.8 Å off the site."]}, "run_times": {"this_property": ["Our DFT code, r²SCAN single point (8 atoms, 60 k-points): 6 s on 4 vCPUs (AMD EPYC).", "Our DFT code, HSE06 single point with band energies (8 atoms, 80 k-points, bands at 1 k-point): 44 s on 16 vCPUs (AMD EPYC).", "Our DFT code, r²SCAN single point with band energies (8 atoms, 5×5×5 k-mesh, bands at 4 k-points): 11 s on 4 vCPUs (AMD EPYC).", "Our DFT code, r²SCAN DFPT permittivity and Born charges with their ground state (8 atoms, 48 k-points): 69 s on 16 vCPUs (AMD EPYC).", "Our DFT code, r²SCAN DFPT Γ-point phonons with their ground state (8 atoms, 48 k-points): 9.9 min on 16 vCPUs (AMD EPYC).", "pydefect, finite-size charge corrections, 12 runs: 1 to 3 s each on 4 vCPUs, summing to 24 s.", "Its runs, timed or not, include those on the perfect crystal, and the semilocal search for the defect's structures."]}}